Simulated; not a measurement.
{"formula": "BaYb2I6", "space_group": "P-31m", "property": "Bader charges", "method": {"name": "r²SCAN+rVV10, with Bader's analysis of the density", "program": "our DFT code", "known_error": "In our tests on over 100 crystals, our DFT code's and VASP's mean charges of an element differed by 0.01 e in the median, and by about 0.3 e at most, in perchlorates, where our DFT code's match a calculation with all the electrons."}, "notes": ["A Bader charge is not an oxidation state: in a salt it's usually smaller, and in an alloy it also counts how the atoms share the space.", "Our own script averages the atoms' charges, and gives any maximum of the density on a bond between two like atoms of a non-metal or metalloid to those atoms.", "The values leave out spin–orbit coupling.", "The remaining notes are on the crystal's structure and ground state.", "r²SCAN binds trivalent Yb too weakly, by about 0.6 eV for each Yb atom beyond its usual error, and divalent YbCl₂ by 0.4, in our tests against measurement.", "r²SCAN puts ytterbium's filled 4f states too high, so the real gap may be much wider than r²SCAN's.", "With spin–orbit coupling a gap in r²SCAN+rVV10 is usually too narrow, so it needn't be nearer the real one than the gap without."], "structure": {"cell": {"a": 7.911, "c": 7.372}, "sites": [["Ba", "1a", 0, 0, 0], ["Yb", "2d", "1/3", "2/3", 0.5], ["I", "6k", 0.361, 0, 0.2573]], "relaxed_in": "r²SCAN+rVV10", "starting_structure": "a calculated one from the Alexandria database"}, "values": {"mean_charges_e": {"Ba": 1.53, "Yb": 1.49, "I": -0.75}, "mean_basin_volumes_Å3": {"Ba": 30.1, "Yb": 18.1, "I": 54.4}}, "ground_state": {"method": "r²SCAN+rVV10", "program": "our DFT code", "energy_above_hull_meV_per_atom": 58, "magnetic_order": "none"}, "run_times": {"this_property": ["Our DFT code, r²SCAN+rVV10 single point with Bader charges (9 atoms, 5×5×5 k-mesh): 58 s on 4 vCPUs (Intel Xeon)."]}}